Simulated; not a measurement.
{"fragment": "SiF4", "formula": "SiF4", "covered_by": "Cl*, 3 in the cell, or 3.1 a nm²", "face": "CsCl-type RuSi(110)", "about": "Part of a network of reactions for the thermal atomic layer deposition of RuSi on itself. The slab was cut from the crystal at rev-vdW-DF2's lattice (a = 2.931 Å), and is 6.3 Å thick, with its lowest 50% of atoms held and Ru and Si outermost. In rev-vdW-DF2 it had the lowest surface energy of 8 endings of 5 low-index faces that aren't polar, each in its smallest cell, at chemical potentials midway between those of the film's equilibria with its two neighbouring solids. In rev-vdW-DF2's tests of this slab with Cl, CO and an adatom, a finer k-mesh than the energies' moved an energy of adsorption by up to 0.03 eV (1.5%), a wider cell (where the site was the same) by 0.02 eV (1.1%), and more held layers by 0.04 eV (2.2%), where the percentages are of those energies' mean size. The film is taken to be this form of the crystal, though it may grow in another, or be amorphous.", "method": "Plane-wave PAW DFT in our DFT code. rev-vdW-DF2 made the structures and vibrations, from starts that learned potentials proposed, and r²SCAN+rVV10, optB88-vdW and RPBE are single points on those structures. optB88-vdW is close kin to rev-vdW-DF2, so their agreement shows little. RPBE has no dispersion, so it binds large fragments too weakly, to the slab and to each other. A star marks what is adsorbed. Energies are electronic, with no zero-point energy unless they say so. PET-MAD ran with D3 dispersion. The slab is Ru32Si32, with its lowest 32 atoms held, in a cell of 0.97 nm² by 25 Å, with a dipole correction. Its k-mesh is 2×2 shifted for structures and 3×3 for energies, which are extrapolated from a Gaussian smearing of 0.2 eV. Each energy had a search for lower electronic states. rev-vdW-DF2's also tested for a magnet, and the other methods have spin only where it found one. In a bond or a structure the slab's atoms are marked (s) and the layer's (l), and z is from the slab's highest atom under the layer alone. Atoms count as bonded within 1.22 times the sum of their covalent radii plus 0.1 Å, and hollows of different stacking aren't told apart. Wavenumbers are with the slab held still, so by the reduced mass the stretch of a bond to one of its atoms is too low, by up to about half where that atom is much the lighter. The layer is held still too, so the stretch of a heavy atom's bond to one of its light atoms can be several times too low. The layer's copies are spectators, and whatever the equation names is added to them. Every structure has that same count, which stay whole on the slab but are arranged anew, and its energy is taken against the layer alone, as its own search arranged it, which needn't be the lowest way. What is added can squeeze the spectators into the rest of a small cell, which can cost more than on a wide face at this coverage. Only a metal atom that is added, bare or in a complex, may bond to spectators, and not if one of its ligands is their like. Any other bond to one counts as another species, and so as another step. Whether such a layer would form, or last at a process's temperature, isn't tested here.", "the_layer_alone_in_rev-vdW-DF2": {"copies_by_their_bonds": {"Cl to 2 Ru and 1 Si": 3}}, "known_errors": ["Against 9 binding energies of H, O and small molecules on Ru, Rh and Ir, derived from measurements, the mean absolute error was 0.33 eV (29% of the mean size) in rev-vdW-DF2, 0.49 (43%) in r²SCAN+rVV10, 0.33 (29%) in optB88-vdW and 0.29 (25%) in RPBE. In rev-vdW-DF2, all of them were too strong. RPBE's error is mostly that of NH₃ and two alkanes, which it binds too weakly or not at all. In rev-vdW-DF2, 7 differences between them of over 0.2 eV (0.61 on average) were 25% off, and 100% had the right sign. So rev-vdW-DF2 missed our pass mark (0.2 eV and 25%, with differences under 50% off and 85% right in sign). Trends between faces are barely tested. No measured case had a halogen, a precursor or a large ligand, or was on Mo or a compound.", "That check is of clean faces. Among spectators only two values were checked, water's binding among O on Ru and CO's barrier to burning among O on Rh (with 0.44 of a layer, against the measured 0.5), and the mean absolute error was 0.18 eV (20% of the mean size) in rev-vdW-DF2, 0.33 (37%) in r²SCAN+rVV10, 0.18 (21%) in optB88-vdW and 0.27 (30%) in RPBE. These are too few for a pass.", "A lower arrangement may exist. A fragment that is no step's reactant has seldom had such a start.", "Of 161 random states and tops on covered faces, a search twice as long from another seed found one lower by over 0.1 eV for 29 (18%), by 1.12 eV at most, and only a higher one for 25. It found one for 1 of the 2 that had none.", "In 14 random cases with no spin in the narrower cells, VASP's r²SCAN+rVV10 gave the saddles' heights over their two ends within 0.008 eV of this program's on average (1.0% of their mean size), and 0.04 eV at worst."], "search": "The learned potential PET-MAD relaxed 56 starts, and then 32 changes to the lowest. The starts brought the free molecule down onto the layer or into a hole in it, or took its poses from the clean face, so a lower form may lie behind a barrier. Another learned potential relaxed the lowest again. DFT relaxed 6 of the proposed structures.", "reaction": "SiF4(g) → SiF4*", "its_energy_eV": {"covered": {"rev-vdW-DF2": -0.25, "r²SCAN+rVV10": -0.32, "optB88-vdW": -0.35, "RPBE": 0.11, "range": "0.46 eV, 179% of their mean size (0.10 eV without RPBE)", "signs": "differ, but only by RPBE's"}, "clean": {"rev-vdW-DF2": -0.2, "r²SCAN+rVV10": -0.27, "optB88-vdW": -0.28, "RPBE": 0.1}}, "rise_from_the_clean_face_eV": {"rev-vdW-DF2": -0.05, "r²SCAN+rVV10": -0.05, "optB88-vdW": -0.07, "RPBE": 0.01, "range": "0.08 eV, of values near zero (0.02 eV without RPBE)", "signs": "too near zero to tell"}, "in_rev-vdW-DF2": {"bonded": "it lies clear of the slab", "bonded_on_the_clean_face": "no bond to the slab", "bonds_to_the_slab_Å": "none, and the nearest contact is 3.39 Å", "own_bonds_Å": {"F1–Si2": 1.57, "Si2–F3": 1.58, "Si2–F4": 1.57, "Si2–F5": 1.57}, "bader_charge_e": -0.06, "bader_charges_e": {"F1": -0.85, "Si2": 3.31, "F3": -0.85, "F4": -0.83, "F5": -0.85}, "work_function_eV": {"the_layer_alone": 5.27, "with_it": 5.25}, "wavenumbers_cm-1": "8 15 31 35 41 41 249 249 355 363 364 750 971 972 981", "to_the_nearest_spectators_Å": ["F1–Cl(l) 3.50", "F1–Cl(l) 3.53", "F3–Cl(l) 4.75"], "structure_Å": "F1 0.00 0.00 3.31; Si2 1.26 -0.80 3.81; F3 2.58 -0.13 3.27; F4 1.28 -0.79 5.38; F5 1.17 -2.30 3.31; Cl(l) -2.80 -1.56 1.90; Cl(l) 0.56 3.19 1.90; Cl(l) 5.67 3.18 1.87"}, "run_times": ["a search for a fragment's layers with the learned potential PET-MAD (80 atoms): 1,948 s on 16 vCPUs (AMD EPYC).", "anneals by molecular dynamics, and relaxations with a learned potential, and not DFT (67 atoms): 134 s on one shared H100.", "relaxations with a learned potential, and not DFT, 2 runs (67 to 72 atoms): 1 to 2 s each on one shared H100.", "rev-vdW-DF2 relaxation of a slab in our DFT code, 10 runs (67 to 72 atoms): 46 to 479 s each on 16 vCPUs (AMD EPYC, Intel Xeon).", "rev-vdW-DF2 single point on a slab in our DFT code, with a search for lower electronic states, 4 runs (67 to 72 atoms): 38 to 376 s each on 16 vCPUs (AMD EPYC, Intel Xeon).", "a search for a fragment's poses with the learned potential PET-MAD (69 atoms): 775 s on 16 vCPUs (Intel Xeon).", "a search for a fragment's poses among spectators with the learned potential PET-MAD (72 atoms): 156 s on 16 vCPUs (AMD EPYC).", "r²SCAN+rVV10 single point on a slab in our DFT code, with a search for lower electronic states, 2 runs (67 to 72 atoms): 145 to 148 s each on 16 vCPUs (AMD EPYC, Intel Xeon).", "optB88-vdW single point on a slab in our DFT code, with a search for lower electronic states, 2 runs (67 to 72 atoms): 38 to 48 s each on 16 vCPUs (AMD EPYC, Intel Xeon).", "RPBE single point on a slab in our DFT code, with a search for lower electronic states, 2 runs (67 to 72 atoms): 29 to 97 s each on 16 vCPUs (AMD EPYC, Intel Xeon).", "rev-vdW-DF2 force constants of an adsorbate by finite differences in our DFT code (72 atoms): 977 s on 16 vCPUs (Intel Xeon)."]}